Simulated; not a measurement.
{"formula": "Cs3Am2Cl8", "space_group": "P-1", "property": "band gap", "method": {"name": "HSE06, without phonons or spin–orbit coupling", "program": "our DFT code", "known_error": "We have no test on such magnets, and in our tests on four magnetic dioxides of actinides HSE06 missed the measured gap by 0.3 eV on average."}, "notes": ["With americium this gap may depend on the code: in our one test, of its diiodide, VASP's was 0.4 eV narrower than our DFT code's.", "HSE06 with spin–orbit coupling isn't set up here for magnets.", "Spin–orbit coupling, which is left out, splits a partly filled f shell, and may change this gap markedly.", "Coordinates of k are in the reciprocal axes of the conventional cell.", "The remaining notes are on the crystal's structure and ground state.", "Nearly all the compounds of Am from which the hull is built are copies of like elements' compounds, so a missing competing phase is likelier than usual.", "A partly filled 5f shell has several states in r²SCAN, and a calculation can end in one that is up to 0.1 eV per atom above the lowest, with another gap and another ranking of the magnetic orders. In our tests, r²SCAN's volumes for metals with moments on americium ran from 4 to 15% too large. In our tests against measurement, r²SCAN bound trivalent americium too weakly, by about 0.8 eV for each Am atom, and tetravalent by 0.4. So it can make americium divalent where it really isn't.", "The ground state's moments on americium are the spins alone, without the orbital moments that spin–orbit coupling brings. In trivalent americium, the usual kind, the orbital moment cancels the spin, so americium may really have no moment.", "DFT can miss strong correlation in the 5f bands of americium, so the real states at the Fermi level may be quite different.", "Without a U, r²SCAN+rVV10 can turn an insulating oxide or halide with moments into a metal.", "r²SCAN+rVV10 can give a metal moments that are too large, or that the real one lacks, and can choose the wrong order."], "caution": "The crystal's structure or ground state is in some doubt; see the notes after the results.", "values": {"band_gap_eV": 0.18, "gap_type": "direct", "valence_top_at": "zone-boundary point k = (0.5, 0, 0)", "conduction_bottom_at": "zone-boundary point k = (0.5, 0, 0)", "least_direct_gap_eV": 0.18, "band_gap_with_spin_orbit_eV": null}, "structure": {"cell": {"a": 7.42, "b": 7.174, "c": 9.963, "alpha": 112.42, "beta": 91.63, "gamma": 109.46}, "sites": [["Cs", "1a", 0, 0, 0], ["Cs", "2i", 0.3983, 0.7586, 0.1741], ["Am", "2i", 0.2477, 0.484, 0.6071], ["Cl", "2i", 0.0614, 0.7744, 0.6365], ["Cl", "2i", 0.0864, 0.3504, 0.8158], ["Cl", "2i", 0.4735, 0.2396, 0.4976], ["Cl", "2i", 0.5397, 0.7449, 0.8517]], "relaxed_in": "r²SCAN+rVV10", "starting_structure": "a guess, made by putting other elements into another crystal's structure, with its cell estimated from like compounds, by learned potentials and a fit to DFT's volumes"}, "ground_state": {"method": "r²SCAN+rVV10", "program": "our DFT code", "energy_above_hull_meV_per_atom": 35, "band_gap_eV": 0.0, "band_gap_with_spin_orbit_eV": 0.0, "magnetic_order": "ferromagnetic", "kind_of_order_is_decided_in_this_method": false}, "notes_on_the_results": {"notes": ["Both edges belong to the majority spin.", "The remaining notes are on the crystal's structure and ground state.", "The crystal's relaxation moved far from the starting structure.", "The magnetic order is undecided, since the lowest states are too close to rank with confidence.", "Spin–orbit coupling takes the ground state's density of states at the Fermi level from 0.57 to 0.69 per eV per atom."]}, "run_times": {"this_property": ["Our DFT code, HSE06 single point with band energies, 3 runs (13 atoms, 36 k-points, spin-polarised): from 8.3 min (bands at 8 k-points) to 13 min (bands at 7 k-points) on 32 vCPUs (Intel Xeon), summing to 35 min.", "Our DFT code, PBEsol+U single point, 2 runs (13 atoms, 8 k-points, spin-polarised): 22 to 24 s each on 4 vCPUs (Intel Xeon).", "Our DFT code, PBEsol+U search for the lowest filling of the orbitals (13 atoms, 8 k-points, spin-polarised, light settings): 59 s on 4 vCPUs (Intel Xeon).", "Together these used 19 vCPU-hours."]}}